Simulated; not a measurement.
{"formula": "C16H15N5O", "space_group": "P-1", "property": "band gap", "method": {"name": "HSE06, without phonons or spin–orbit coupling, but for the values that name the coupling", "program": "dft", "known_error": ""}, "notes": ["Coordinates of k are in the reciprocal axes of the conventional cell."], "structure": {"cell": {"a": 6.159, "b": 8.26, "c": 13.334, "alpha": 92.34, "beta": 95.28, "gamma": 94.47}, "sites": [["C", "2i", 0.0452, 0.1227, 0.1319], ["C", "2i", 0.1252, 0.3048, 0.0068], ["C", "2i", 0.0948, 0.7175, 0.0349], ["C", "2i", 0.1637, 0.3286, 0.4647], ["C", "2i", 0.2006, 0.2254, 0.0907], ["C", "2i", 0.1745, 0.8999, 0.9083], ["C", "2i", 0.2406, 0.0033, 0.2825], ["C", "2i", 0.2369, 0.6008, 0.7313], ["C", "2i", 0.253, 0.0554, 0.4676], ["C", "2i", 0.2538, 0.2053, 0.536], ["C", "2i", 0.2478, 0.8199, 0.994], ["C", "2i", 0.2779, 0.4487, 0.7655], ["C", "2i", 0.3622, 0.5211, 0.292], ["C", "2i", 0.4038, 0.3672, 0.326], ["C", "2i", 0.3944, 0.6934, 0.6851], ["C", "2i", 0.4789, 0.3877, 0.7533], ["H", "2i", -0.0144, 0.3217, 0.4611], ["H", "2i", 0.0796, 0.6482, 0.7383], ["H", "2i", 0.1449, 0.6507, 0.1003], ["H", "2i", 0.1542, 0.3755, 0.7998], ["H", "2i", 0.1578, 0.1816, 0.599], ["H", "2i", 0.2383, 0.3871, 0.972], ["H", "2i", 0.2266, 0.8795, 0.3082], ["H", "2i", 0.2315, 0.4533, 0.4826], ["H", "2i", 0.2039, 0.5664, 0.3009], ["H", "2i", 0.3695, 0.243, 0.1225], ["H", "2i", 0.3856, 0.0217, 0.2414], ["H", "2i", 0.3587, 0.8098, 0.6558], ["H", "2i", 0.4238, 0.2387, 0.5654], ["H", "2i", 0.4158, 0.8391, 0.0272], ["H", "2i", 0.5086, 0.2679, 0.7793], ["O", "2i", 0.251, 0.9129, 0.4893], ["N", "2i", 0.0536, 0.0277, 0.2129], ["N", "2i", 0.1464, 0.0468, 0.7773], ["N", "2i", 0.228, 0.2751, 0.3641], ["N", "2i", 0.2556, 0.1079, 0.3721], ["N", "2i", 0.2837, 0.0051, 0.8492]], "relaxed_in": "r²SCAN+rVV10", "starting_structure": "a measured one from the Crystallography Open Database"}, "values": {"band_gap_eV": 3.62, "gap_type": "indirect, but nearly direct", "valence_top_at": "zone-boundary point k = (0, 0.5, −0.5)", "conduction_bottom_at": "Γ", "least_direct_gap_eV": 3.65, "least_direct_gap_at": "Γ", "band_gap_with_spin_orbit_eV": 3.62}, "ground_state": {"method": "r²SCAN+rVV10", "program": "dft", "energy_above_hull_meV_per_atom": 256, "band_gap_eV": 2.69, "magnetic_order": "none"}, "notes_on_the_results": {"notes": ["Spin–orbit coupling doesn't change the gap in r²SCAN on this structure, and so is taken not to change HSE06's."]}, "run_times": {"this_property": ["HSE06 single point with band energies (74 atoms, 16 k-points, bands at 5 k-points): 52 s on 32 vCPUs (Intel Xeon).", "r²SCAN single point, 2 runs (74 atoms): 10 s (16 k-points) and 42 s (60 k-points) on 16 vCPUs.", "r²SCAN single point with band energies, 2 runs (74 atoms, 16 k-points): 24 s (bands at 71 k-points) and 26 s (bands at 37 k-points) on 16 vCPUs.", "r²SCAN+SOC single point with band energies (74 atoms, 16 k-points, with a search for the band edges over many further k-points): 40 s on 16 vCPUs (Intel Xeon).", "Together these used 66 vCPU-minutes.", "Of these, the runs added for a study of the band edges with spin–orbit coupling (methods run: r²SCAN, r²SCAN+SOC) used 38 vCPU-minutes.", "A calculation may also rest on runs that weren't added for it."]}}